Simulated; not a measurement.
{"formula": "Ca3Cr2O8", "space_group": "C2", "property": "lattice thermal conductivity", "of": {"temperature_K": 300}, "method": {"name": "harmonic phonons by finite displacements in r²SCAN+U", "program": "Our DFT code for the forces and phonopy 4.13 for the interpolation, with our own scripts for the force constants and sums", "known_error": "In our tests of r²SCAN, 11 of 136 crystals with a measured structure had an imaginary mode, and in 7 crystals whose lowest mode was at 20i to 73i cm⁻¹, VASP's lay within 9 cm⁻¹ of it."}, "notes": ["Wavevectors q are in the reciprocal axes of the conventional cell.", "The remaining notes are on the crystal's structure and ground state.", "r²SCAN+U can choose the wrong magnetic order, or give one to a crystal that really has none.", "With a U, an order of the d orbitals can distort a crystal far more than it really does."], "caution": "Some of these results are doubtful; see the notes after them.", "structure": {"cell": {"a": 9.536, "b": 5.368, "c": 7.102, "beta": 116.85}, "sites": [["Ca", "2a", 0, 0, 0], ["Ca", "4c", 0.1988, 0.0576, 0.5973], ["Cr", "4c", 0.0971, 0.5557, 0.7893], ["O", "4c", 0.0063, 0.2774, 0.7061], ["O", "4c", 0.0418, 0.7818, 0.321], ["O", "4c", 0.1734, 0.6197, 0.0471], ["O", "4c", 0.2401, 0.5942, 0.7087]], "relaxed_in": "r²SCAN+U (U = 1 eV on Cr)", "starting_structure": "a guess, made by putting other elements into another crystal's structure, and relaxing or resizing it with learned potentials"}, "values": {"conductivity_W_per_m_K": null}, "ground_state": {"method": "r²SCAN+U", "program": "our DFT code", "energy_above_hull_meV_per_atom": 52, "magnetic_order": "ferromagnetic"}, "notes_on_the_results": {"notes": ["No conductivity was calculated, since the Boltzmann equation needs every phonon to be real.", "There are imaginary modes at 3 of the 6 wavevectors that were calculated. The lowest calculated mode is 60i cm⁻¹ at the zone-boundary point q = (1, 0, 0). It has 70% of its kinetic energy on O and 20% on Ca. O moves furthest. So the crystal would distort at 0 K, unless zero-point motion prevents it. Heat can make such a structure stable, which harmonic phonons can't show.", "Its d or f orbitals are ordered, and how its modes split depends on which of their states the search found.", "The remaining notes are on the crystal's structure and ground state.", "The crystal's relaxation began in space group R-3m with 13 atoms in the primitive cell, and didn't keep that symmetry.", "In our tests on oxides of tetravalent or pentavalent Cr, so narrow a gap in r²SCAN with a U was typically a quarter of HSE06's. So it may be several times too narrow, though the only one that we could set against measurement was too wide."]}, "run_times": {"this_property": ["Our DFT code, r²SCAN+U single point, 179 runs (spin-polarised): from 34 s (13 atoms, 384 k-points) to 2.5 min (26 atoms, 192 k-points) on 16 vCPUs (AMD EPYC), summing to 5.1 h.", "Our DFT code, PBEsol+U single point, 4 runs (13 atoms, spin-polarised): from 8 s (36 k-points, light settings) to 15 s (60 k-points) on 4 vCPUs (AMD EPYC), summing to 45 s.", "Our DFT code, PBEsol+U single point, 2 runs (13 atoms, spin-polarised): 16 s (245 k-points) and 17 s (288 k-points) on 16 vCPUs (AMD EPYC).", "Our DFT code, PBEsol+U search for the lowest filling of the orbitals, 2 runs (13 atoms, 18 k-points, spin-polarised, light settings): 8 to 57 s each on 4 vCPUs (AMD EPYC).", "Our DFT code, PBEsol+U relaxation (13 atoms, 108 k-points, spin-polarised, 6 steps): 12 s on 16 vCPUs (AMD EPYC).", "Our DFT code, PBEsol+U single point with band energies, 3 runs (13 atoms, 245 k-points, spin-polarised): from 17 s (bands at 15 k-points) to 39 s (bands at 232 k-points) on 16 vCPUs (AMD EPYC), summing to 74 s.", "Our DFT code, PBEsol+U DFPT permittivity and Born charges with their ground state (13 atoms, 245 k-points, further k-points of its own for the field's response, spin-polarised): 65 s on 16 vCPUs (AMD EPYC).", "phonopy, phonon spectrum and thermal properties from given force constants (13 atoms): 11 s on 4 vCPUs (Intel Xeon).", "phonopy, phonon density of states from given force constants (13 atoms): 6 s on 4 vCPUs (Intel Xeon).", "Together these used 82 vCPU-hours."]}}